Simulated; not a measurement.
{"film": "amorphous In–Ga oxide (In:Ga = 1:1)", "defect": "an oxygen vacancy", "method": "Plane-wave PAW DFT in VASP 6.6.1, with the potentials In_d, Ga_d_GW, Zn, O and H, at 450 eV, in a periodic amorphous cell of about 72 metal atoms, made self-consistent at the one k-point (¼, ¼, ¼). Each run begins with a rough one in PBEsol, which in a charged cell gives a BRMIX warning, as it starts from neutral atoms. Every run is a single point at a structure that r²SCAN relaxed in our DFT code, in a cell that a learned potential had quenched. A defect's structure is a minimum from a search about one site. It needn't be the lowest there, nor its charge the stable one. The cell has one defect for about 100 O, and a uniform background cancels any charge. Its O are matched to the perfect film's by the least movement, which also names any vacant site, and a distance from the defect is from the nearest of that site and its H. r²SCAN and LAK are meta-GGAs, and HSE06 is a screened hybrid. A quadrupole coupling, as NMR sees it, is C_Q = eQV_zz/h, where V_zz is the largest principal value in size of the electric field gradient at the nucleus, with the atoms at rest and no spin. η is that tensor's asymmetry, from 0 to 1, and near 1 the sign of C_Q means little. Q is 2.85783 for ²H, −25.58 for ¹⁷O, 772 for ¹¹⁵In, 107 for ⁷¹Ga and 122 for ⁶⁷Zn, in mb (Pyykkö, Mol. Phys. 116, 1328, 2018), the last good to 8%. The cores are frozen, so their polarisation is left out. The atoms described are any H, any hydroxyl's O, the nearest metal to any H on metal and, where electrons are trapped, the nearby metal or pair of metals whose spheres gain most s electrons in r²SCAN. Beside an H, those must also match the metals that hold the electrons in our DFT code. If that leaves no O or no metal, the most changed one is added, which is that within 4 Å whose 1s level the defect moves most, up or down. In, Ga and Zn count as bonded to O within 2.65, 2.35 and 2.5 Å, and to H within 2.45, 2.2 and 2.25, and H to O within 1.3.", "film's_making": "The film is modelled by 8 cubic, periodic and stoichiometric cells of 180 atoms, with no surface and no hydrogen of their own. A learned potential cooled each from a melt, at 10 K/ps from 1,900 to 700 K, at no pressure. r²SCAN relaxed the cells to zero pressure, though a cube keeps a shear stress of about 1 GPa, and aged them: it put a vacancy (neutral, and +2) or a proton at each O, or a hydride beside each metal atom, relaxed, undid that and relaxed again, and kept any form that was over 0.04 eV lower with no O–O or metal–metal bond. A wider search can still find lower ones. A sputtered or ALD film isn't made so, and its structure may differ.", "known_errors": "Against PySCF's r²SCAN with all electrons in 11 small molecules, the gradients at In, Ga and Zn were on average 10 to 12% too small with the usual potentials, and 2 to 4% with semicore ones, which free the next s and p shells. With either they were about 4% too small at O, and 3% too large at H. In four cells of amorphous InGaZnO₄, semicore potentials raised In's by 10%, Ga's by 9% and Zn's by 4%. No value here is corrected for that. In five defects' cells with the usual potentials, a cutoff of 600 eV or four k-points moved an element's in r²SCAN by under 1% on average. No larger cell was tried, and no second code has repeated a film.", "lab_check": "Against seven measured couplings of Zn, Ga and O in crystalline oxides and hydroxides, r²SCAN's median miss was 20%, which misses our bar of 15%, LAK's 20% and HSE06's 18%. r²SCAN's were 20 to 26% too small at three Ga, 43% at the one Zn, and up to 17% too large at three O. With semicore potentials, which we tried afterwards, its median miss was 18%. We found none at In or H, or in a film.", "series": "Quadrupole couplings: oxygen vacancies in amorphous In–Ga oxide (In:Ga = 1:1)", "cell": {"name": "cell 2, site 102", "atoms_with_no_defect": "In36 Ga36 O108", "side_Å": 13.21, "film's_density_g/cm³": 6.02}, "charge": "+2", "metals_about_the_vacant_site_in_the_perfect_film": "In3Ga", "atoms_within_4_Å_of_the_defect_or_described_below,_by_their_numbers_in_this_cell,_xyz_in_Å": "the vacant site: 0.00 0.00 0.00; Ga 38: -1.51 0.38 -1.32; In 25: 0.83 2.14 0.36; O 110: -1.17 -1.40 -1.44; O 127: -1.04 2.03 -0.57; O 121: -0.10 1.31 2.03; In 28: 0.26 -2.49 -0.33; O 82: -2.69 0.15 0.37; O 171: 1.59 -0.43 -2.17; O 157: -0.75 -2.09 1.59; In 33: -1.66 -0.17 2.17; O 122: 2.14 -1.94 0.32; O 151: 2.77 1.34 0.81; O 97: -0.73 1.12 -2.99; In 22: 2.75 -0.47 1.79; O 92: 1.54 2.62 -1.57; Ga 53: 1.22 1.36 -2.95; O 167: -3.04 1.20 -1.98; In 15: -3.13 2.34 -0.10", "about_this_form": ["The perfect film here is a lower form of the cell, to which the search for this defect led."], "nuclei": [{"nucleus": "¹⁷O of atom 121", "is": "the most changed O within 4 Å", "neighbours_(and_how_many_O_each_metal_has)": "In at 2.09 Å (5 O), In at 2.09 Å (5 O), In at 2.15 Å (6 O)", "from_the_defect_Å": 2.42, "in_the_perfect_film": "In at 2.05 Å (5 O), In at 2.09 Å (6 O), In at 2.09 Å (6 O)", "moved_from_there_Å": 0.33, "in_the_perfect_film_in_r²SCAN": {"C_Q_MHz": 4.09, "η": 0.58}, "C_Q_MHz": {"r²SCAN": 5.48, "LAK": 5.15, "HSE06": 5.73}, "η": {"r²SCAN": 0.41, "LAK": 0.41, "HSE06": 0.4}}, {"nucleus": "¹¹⁵In of atom 25", "is": "the most changed metal within 4 Å", "neighbours": "O at 2.09, 2.09, 2.10, 2.13 and 2.15 Å; nearest metal Ga at 3.20 Å", "from_the_defect_Å": 2.33, "in_the_perfect_film": "O at 2.09, 2.09, 2.14, 2.21, 2.23 and 2.36 Å; nearest metal Ga at 3.18 Å", "moved_from_there_Å": 0.21, "in_the_perfect_film_in_r²SCAN": {"C_Q_MHz": -269, "η": 0.64}, "C_Q_MHz": {"r²SCAN": 301, "LAK": 298, "HSE06": 317}, "η": {"r²SCAN": 0.52, "LAK": 0.52, "HSE06": 0.53}}], "other_atoms_within_4_Å": {"columns": "the atom (and its neighbours), its distance from the defect in Å, C_Q in MHz in the perfect film in r²SCAN, the same here in r²SCAN, LAK and HSE06, and η here in r²SCAN", "rows": ["Ga 38 (5 O) 2.04 -16.5 -23.6 -23.8 -24.8 0.08", "O 110 (In2Ga) 2.33 4.09 6.49 6.14 6.67 0.16", "O 127 (In2Ga, was In3Ga) 2.35 1.70 5.17 4.94 5.35 0.30", "In 28 (5 O, was 6 O) 2.52 -185 -104 -105 -110 0.14", "O 82 (In3Ga) 2.72 2.14 1.63 1.50 1.80 0.89", "O 171 (InGa2) 2.73 4.41 4.06 3.85 4.19 0.56", "O 157 (In3Ga) 2.73 -1.82 -1.19 -1.12 -1.25 0.88", "In 33 (6 O) 2.74 -161 -156 -157 -165 0.91", "O 122 (In2Ga) 2.91 5.03 5.18 4.82 5.44 0.16", "O 151 (In2Ga) 3.18 5.67 5.82 5.34 6.10 0.46", "O 97 (InGa3) 3.28 2.20 -2.79 -2.70 -2.83 0.46", "In 22 (5 O, was 4 O) 3.31 253 259 258 273 0.42", "O 92 (InGa2) 3.42 5.09 5.35 5.02 5.56 0.77", "Ga 53 (5 O) 3.47 17.6 17.2 17.4 17.7 0.78", "O 167 (In2Ga2) 3.82 2.17 1.58 1.49 1.66 0.63", "In 15 (7 O, was 6 O) 3.91 -225 -187 -186 -197 0.13"]}, "run_times": ["r²SCAN ground state, with core levels and field gradients, in VASP, 2 runs (179 to 180 atoms): 602 to 671 s each on 16 vCPUs (Intel Xeon).", "LAK ground state, with core levels and field gradients, in VASP (179 atoms): 1,545 s on 16 vCPUs (Intel Xeon).", "HSE06 ground state, with core levels and field gradients, in VASP (179 atoms): 3,090 s on 16 vCPUs (Intel Xeon)."]}